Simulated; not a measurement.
{"formula": "Na2LiAsBr6", "space_group": "R3", "property": "band gap", "method": {"name": "HSE06, without phonons or spin–orbit coupling, but for the values that name the coupling", "program": "dft"}, "notes": ["HSE06's band edges were sought on its k-mesh, at points where the ground state's bands lie at or near their edges, and where its own levels pointed to a narrower gap. So a place that symmetry doesn't fix is usually taken from those bands, and is only rough.", "The change that spin–orbit coupling makes to the gap is from HSE06 made self-consistent with it.", "Coordinates of k are in the reciprocal axes of the conventional cell."], "structure": {"cell": {"a": 6.879, "c": 20.487}, "sites": [["Na", "3a", 0, 0, 0], ["Na", "3a", 0, 0, 0.4991], ["Li", "3a", 0, 0, 0.1702], ["As", "3a", 0, 0, 0.8259], ["Br", "9b", 0.0108, 0.3521, 0.4201], ["Br", "9b", 0.0107, 0.6476, 0.5713]], "relaxed_in": "r²SCAN+rVV10", "starting_structure": "a calculated one from the Alexandria database"}, "values": {"band_gap_eV": 4.01, "gap_type": "indirect", "valence_top_at": "near k = (0.01, 0.28, 1.22)", "conduction_bottom_at": "zone-boundary point k = (0, 0, 1.5)", "least_direct_gap_eV": 4.08, "least_direct_gap_at": "zone-boundary point k = (0, 0, 1.5)", "band_gap_with_spin_orbit_eV": 3.9, "valence_top_with_spin_orbit_at": "near k = (0, 0.28, 1.14)", "conduction_bottom_with_spin_orbit_at": "near k = (0, 0, 0.25)", "least_direct_gap_with_spin_orbit_eV": 3.98}, "ground_state": {"method": "r²SCAN+rVV10", "program": "dft", "energy_above_hull_meV_per_atom": 37, "band_gap_eV": 3.44, "magnetic_order": "none"}, "notes_on_the_results": {"on_the_method": {"known_error": "In our tests on ten ionic halides to which it gave 4 to 6 eV, HSE06 was 1.1 to 2.6 eV narrower than the measured band gap."}}, "run_times": {"this_property": ["HSE06 single point with band energies (10 atoms, 25 k-points, bands at 5 k-points): 26 s on 16 vCPUs (Intel Xeon).", "r²SCAN+SOC single point with band energies (10 atoms, 25 k-points, with a search for the band edges over many further k-points): 6 s on 16 vCPUs (AMD EPYC).", "HSE06+SOC single point with band energies (10 atoms, 25 k-points, bands at 4 k-points): 3.9 min on 16 vCPUs (Intel Xeon).", "r²SCAN single point, 2 runs (10 atoms): 9 s (50 k-points) and 25 s (196 k-points) on 4 vCPUs (Intel Xeon).", "r²SCAN single point with band energies, 2 runs (10 atoms, 50 k-points, bands at 38 k-points): 17 s each on 4 vCPUs (Intel Xeon).", "r²SCAN single point with band energies (10 atoms, 50 k-points, bands at 80 k-points): 18 s on 16 vCPUs (Intel Xeon).", "Together these used 80 vCPU-minutes."]}}